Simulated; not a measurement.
{"formula": "CsCaDyCl6", "space_group": "P312", "property": "effective masses", "method": {"name": "r²SCAN+rVV10 without spin–orbit coupling or phonons, as the bare bands' conductivity masses, averaged over each edge's carriers at 300 K", "program": "Our DFT code and BoltzTraP2 26.3.1"}, "notes": ["A carrier's mass is the harmonic mean over directions.", "The distance to the next band is the least at one k-point, among the states within 0.1 eV of the edge.", "Real 4f levels, which are left out, can lie within the gap, and then take the place of a band edge.", "The remaining notes are on the crystal's structure and ground state.", "Dy is calculated as trivalent, with its 4f electrons held in the core, so their moment and levels are left out. Its PAW file is pslibrary's, regenerated with an added f projector that was set by agreement with VASP.", "The gap in r²SCAN+rVV10 is usually too narrow, but the 4f levels that are left out, above all Pr's and Tb's, can really lie inside a wide gap, and make the real one narrower still."], "caution": "Some of these results are doubtful; see the notes after them.", "structure": {"cell": {"a": 7.05, "c": 7.339}, "sites": [["Cs", "1a", 0, 0, 0], ["Ca", "1d", "1/3", "2/3", 0.5], ["Dy", "1f", "2/3", "1/3", 0.5], ["Cl", "6l", 0.3859, 0.0093, 0.7087]], "relaxed_in": "r²SCAN+rVV10", "starting_structure": "a calculated one from the Alexandria database"}, "values": {"electron_mass_mₑ": 4.9, "electron_masses_by_direction_mₑ": {"in the ab plane": 4.0, "along c": 8.7}, "electron_density_of_states_mass_mₑ": 7.3, "effective_density_of_conduction_states_at_300_K_per_cm3": 4.9e+20, "conduction_bottom_at": "H", "distance_to_the_next_conduction_band_eV": 0.0, "hole_mass_mₑ": 7.2, "hole_masses_by_direction_mₑ": {"in the ab plane": 6.8, "along c": 8.2}, "hole_density_of_states_mass_mₑ": 15, "effective_density_of_valence_states_at_300_K_per_cm3": 1.4e+21, "valence_top_at": "L", "distance_to_the_next_valence_band_eV": 0.0}, "ground_state": {"method": "r²SCAN+rVV10", "program": "our DFT code", "energy_above_hull_meV_per_atom": 41, "magnetic_order_without_4f_moments": "none"}, "notes_on_the_results": {"on_the_method": {"known_error": "We have no test on bands as narrow as its electrons' and holes', whose masses depend strongly on the functional, and whose real carriers often hop as small polarons."}}, "run_times": {"this_property": ["Our DFT code, r²SCAN+rVV10 single point with band energies, 2 runs (9 atoms, 48 k-points): 13 s (bands at 2 k-points) and 23 s (bands at 33 k-points) on 4 vCPUs (Intel Xeon).", "Our DFT code, r²SCAN+rVV10 single point with band energies, 4 runs (9 atoms, 48 k-points): from 12 s (bands at 138 k-points) to 27 s (bands at 186 k-points) on 16 vCPUs (Intel Xeon), summing to 89 s.", "BoltzTraP2, band interpolation and Boltzmann transport (9 atoms, 13 bands, 321 irreducible k-points): 4 s on 4 vCPUs (AMD EPYC).", "Together these used 26 vCPU-minutes."]}}